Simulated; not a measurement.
{"material": "amorphous Al₃₀Mg₂₈Si₂₇Zr₁₅ oxynitride with 50% N", "family": "silicate glasses and oxynitrides", "design": {"base": "Al", "second": "Si", "second_percent": 27, "third": "Zr", "third_percent": 15, "fourth": "Mg", "fourth_percent": 28, "nitrogen": 50}, "nominal_atomic_percent": {"Al": 13.3, "Mg": 12.41, "N": 27.84, "O": 27.84, "Si": 11.97, "Zr": 6.65}, "method": "One cell of this glass, which learned potentials quenched from the melt and DFT then relaxed. One cell's values scatter about the glass's. Springs kept the hot anions from pairing. So fast a quench leaves more disorder than a real glass has, and the composition may really crystallise or unmix. VASP then calculated the cells in r²SCAN+rVV10 at one k-point, without spin. A cell counts as relaxed if no force is over 0.15 eV/Å. A learned potential proposes how the ions follow a strain or a field, and directions in which it slides are pinned. That can leave one cell's modulus a fifth too high. The moduli are Voigt's averages, an upper bound. Neighbours are counted within 1.32 times the cation's usual distance to its three nearest anions, and their means are over the cations. The mean bond length averages each kind of bond's median. The formation energy is from the elements' crystals and molecules, whose runs had their own cutoff and k-meshes, with no correction. The electrons' responses are plain r²SCAN's. The spectrum is of independent electrons on a finer mesh, with the empty bands raised by HSE06's shift. Tauc's line is fitted where α is 30,000 to 200,000 per cm, and no gap is given where it ends well below the cells' lowest transitions. The index is at 633 nm, from ε∞ in a finite field, with that spectrum's dispersion.", "check_against_measurements": {"summary": "Against measurements on dense films and bulk glasses of oxides and oxynitrides, this method's mean error, and its root-mean-square error in a change, were: density 1% low and 5% (45 cases); Young's modulus 18% low and 21% (29 cases); index 1% high and 3% (34 cases); dielectric constant κ 3% low and 37% (76 cases); Tauc gap 13% low and 23% (31 cases, and 1 with no value). Over amorphous materials of all sorts, they were 1% high and 2% for 50 bond lengths, and 1% high and 13% for 53 coordination numbers. No formation energy or thermal conductivity was compared.", "properties": {"density": {"bar": "met", "least_change_taken_as_resolved": "12%"}, "Young's modulus": {"bar": "missed, with an error in a change of 21% (23% among films), against a bar of 11% and 64% for predicting no change", "least_change_taken_as_resolved": "26%"}, "refractive index": {"bar": "missed, with an error in a change of 4.1% among films, against a bar of 3.5% and 19% for predicting no change", "least_change_taken_as_resolved": "7%"}, "dielectric constant κ": {"bar": "missed, with an error in a change of 37% (45% among films), against a bar of 15% and 90% for predicting no change", "least_change_taken_as_resolved": "57%"}, "Tauc gap": {"bar": "missed, with an error in a change of 23%, against a bar of 9% and 39% for predicting no change", "least_change_taken_as_resolved": "26%"}, "mean bond length": {"bar": "missed, with an error in a change of 2.7% among films, against a bar of 2% and 22% for predicting no change", "least_change_taken_as_resolved": "4%"}, "mean coordination number": {"bar": "missed, with an error in a change of 13% (15% among films), against a bar of 10% and 69% for predicting no change", "least_change_taken_as_resolved": "17%"}}}, "atoms_in_the_cell": {"Al": 13, "Mg": 12, "N": 27, "O": 27, "Si": 11, "Zr": 7}, "density_g_per_cm3": 3.539, "youngs_modulus_gpa": 147.459, "mean_coordination": 4.628, "mean_bond_length_angstrom": 1.966, "formation_energy_ev_per_atom": -2.182, "static_dielectric_constant": 13.239, "refractive_index": 2.013, "tauc_gap_ev": 3.877, "bulk_modulus_gpa": 128.931, "shear_modulus_gpa": 56.309, "electronic_dielectric_constant": 3.901, "hse06_gap_between_levels_at_gamma_ev": 3.779, "failures": [], "structure_from_the_learned_potential": {"cubic_cell_side_angstrom": 10.413, "positions_angstrom": {"Al": [[2.668, 1.431, 1.956], [1.154, 8.173, 4.436], [9.579, 0.382, 8.296], [6.33, 4.305, 8.809], [6.694, 7.379, 7.849], [8.117, 8.257, 10.359], [0.002, 7.624, 7.468], [1.528, 2.27, 9.848], [1.265, 10.227, 6.848], [3.153, 0.219, 5.177], [2.388, 3.075, 4.903], [6.427, 9.222, 2.183], [3.806, 8.678, 3.055]], "Mg": [[8.649, 7.557, 5.119], [9.515, 5.265, 9.946], [1.055, 3.752, 2.581], [4.072, 4.109, 1.08], [9.161, 1.666, 1.078], [5.239, 2.57, 3.983], [9.116, 6.463, 1.946], [1.514, 7.055, 1.816], [0.115, 3.207, 7.336], [3.81, 9.936, 0.206], [2.285, 4.694, 7.78], [4.941, 7.047, 0.211]], "N": [[8.585, 9.981, 9.861], [7.134, 2.211, 0.724], [2.593, 7.332, 3.528], [5.164, 7.942, 2.084], [4.693, 5.87, 4.914], [8.564, 7.01, 7.32], [5.455, 8.513, 7.102], [0.319, 9.328, 8.164], [3.121, 10.235, 7.034], [8.793, 4.093, 6.317], [1.396, 9.959, 4.938], [8.371, 1.809, 4.769], [8.276, 5.916, 3.78], [8.873, 9.638, 4.275], [3.818, 1.951, 5.316], [3.747, 8.275, 9.268], [4.905, 0.288, 8.811], [2.221, 3.24, 0.925], [10.11, 0.074, 2.03], [6.544, 0.514, 3.075], [0.708, 4.145, 9.241], [6.105, 2.615, 8.205], [6.649, 8.042, 4.617], [2.918, 5.803, 10.246], [8.003, 8.385, 1.832], [6.352, 5.55, 7.336], [1.717, 1.999, 3.475]], "O": [[2.641, 2.484, 8.527], [9.646, 2.992, 2.726], [8.116, 4.616, 8.791], [5.797, 10.359, 0.781], [8.3, 4.824, 1.056], [0.641, 5.365, 1.375], [8.045, 0.902, 7.692], [1.498, 3.772, 6.211], [1.488, 6.789, 8.165], [6.158, 3.66, 5.406], [4.107, 4.254, 7.127], [2.385, 4.581, 3.87], [4.358, 5.445, 2.438], [0.216, 7.471, 5.71], [0.156, 1.257, 6.959], [4.585, 2.143, 1.963], [1.596, 8.151, 0.235], [3.29, 10.148, 2.25], [4.339, 9.391, 4.645], [2.105, 0.688, 0.276], [10.316, 1.442, 9.719], [6.662, 7.51, 9.622], [6.596, 3.815, 2.754], [5.824, 4.527, 0.133], [6.495, 0.132, 5.656], [9.491, 7.173, 10.387], [0.021, 7.916, 2.915]], "Si": [[7.592, 0.349, 4.422], [7.025, 3.881, 1.151], [3.441, 5.82, 3.759], [4.241, 9.334, 8.01], [5.72, 9.045, 5.535], [1.629, 4.684, 0.156], [8.148, 5.352, 7.274], [2.403, 7.266, 9.46], [6.012, 1.305, 1.696], [5.233, 4.903, 6.161], [9.27, 9.137, 2.697]], "Zr": [[0.328, 9.752, 0.03], [6.223, 6.509, 3.443], [8.376, 3.942, 3.998], [4.148, 1.885, 7.502], [6.76, 0.862, 9.324], [7.526, 2.463, 6.56], [10.41, 1.002, 4.004]]}}, "structure_relaxed_by_dft": {"cubic_cell_side_angstrom": 10.404, "positions_angstrom": {"Al": [[2.664, 1.438, 1.944], [1.148, 8.163, 4.43], [9.572, 0.371, 8.284], [6.314, 4.299, 8.798], [6.692, 7.375, 7.844], [8.108, 8.248, 10.349], [0.011, 7.607, 7.472], [1.511, 2.274, 9.834], [1.27, 10.201, 6.841], [3.157, 0.222, 5.166], [2.379, 3.07, 4.898], [6.418, 9.228, 2.157], [3.797, 8.679, 3.05]], "Mg": [[8.649, 7.544, 5.129], [9.496, 5.267, 9.94], [1.047, 3.746, 2.579], [4.054, 4.124, 1.073], [9.161, 1.68, 1.086], [5.204, 2.627, 3.958], [9.12, 6.449, 1.95], [1.509, 7.046, 1.818], [0.09, 3.197, 7.317], [3.808, 9.941, 0.194], [2.283, 4.653, 7.783], [4.935, 7.045, 0.214]], "N": [[8.569, 9.968, 9.835], [7.137, 2.211, 0.72], [2.59, 7.325, 3.529], [5.161, 7.939, 2.088], [4.683, 5.883, 4.923], [8.567, 6.998, 7.331], [5.46, 8.51, 7.097], [0.327, 9.309, 8.166], [3.126, 10.23, 7.024], [8.777, 4.089, 6.299], [1.406, 9.946, 4.932], [8.383, 1.805, 4.763], [8.255, 5.918, 3.784], [8.871, 9.622, 4.281], [3.814, 1.954, 5.304], [3.744, 8.261, 9.258], [4.901, 0.285, 8.804], [2.21, 3.228, 0.93], [10.098, 0.067, 2.017], [6.56, 0.509, 3.063], [0.697, 4.129, 9.241], [6.095, 2.608, 8.194], [6.659, 8.04, 4.626], [2.916, 5.792, 10.259], [7.992, 8.374, 1.832], [6.348, 5.548, 7.328], [1.707, 1.992, 3.47]], "O": [[2.652, 2.504, 8.537], [9.624, 3.001, 2.704], [8.106, 4.592, 8.781], [5.786, 10.36, 0.778], [8.278, 4.839, 1.05], [0.629, 5.36, 1.382], [8.052, 0.918, 7.679], [1.49, 3.758, 6.207], [1.485, 6.761, 8.17], [6.146, 3.676, 5.384], [4.104, 4.244, 7.127], [2.393, 4.57, 3.861], [4.372, 5.435, 2.448], [0.222, 7.464, 5.713], [0.178, 1.24, 6.956], [4.578, 2.147, 1.951], [1.601, 8.138, 0.239], [3.284, 10.141, 2.232], [4.342, 9.391, 4.633], [2.098, 0.685, 0.257], [10.3, 1.432, 9.706], [6.652, 7.503, 9.622], [6.588, 3.792, 2.754], [5.811, 4.518, 0.133], [6.488, 0.144, 5.648], [9.494, 7.182, 10.386], [0.019, 7.905, 2.916]], "Si": [[7.593, 0.351, 4.416], [7.016, 3.877, 1.149], [3.441, 5.82, 3.762], [4.242, 9.323, 8.0], [5.72, 9.042, 5.532], [1.618, 4.674, 0.162], [8.144, 5.343, 7.269], [2.408, 7.25, 9.455], [6.016, 1.316, 1.697], [5.225, 4.905, 6.157], [9.257, 9.128, 2.699]], "Zr": [[0.335, 9.741, 0.03], [6.222, 6.522, 3.443], [8.367, 3.942, 4.0], [4.138, 1.887, 7.492], [6.761, 0.844, 9.311], [7.497, 2.455, 6.545], [0.007, 0.985, 4.024]]}}, "run_times": ["melt and quench on the learned potential PET-MAD-S 1.6 (with VASP's single points, to correct its pressure), 6 runs (97 to 104 atoms): 5,658 to 6,115 s each on 4 vCPUs (AMD EPYC).", "r²SCAN+rVV10 relaxation in VASP, 6 runs (97 to 104 atoms): 170 to 425 s each on 16 vCPUs (AMD EPYC, Intel Xeon).", "r²SCAN response to a field in VASP, 4 runs (97 atoms): 856 to 1,308 s each on 16 vCPUs (AMD EPYC).", "r²SCAN+rVV10 force constants in VASP, 4 runs (97 atoms): 356 to 415 s each on 16 vCPUs (AMD EPYC).", "r²SCAN+rVV10 elastic constants in VASP, 6 runs (97 to 104 atoms): 420 to 968 s each on 16 vCPUs (AMD EPYC, Intel Xeon).", "HSE06 levels in VASP, 4 runs (97 atoms): 99 to 219 s each on 16 vCPUs (AMD EPYC).", "r²SCAN optical spectrum in VASP, 4 runs (97 atoms): 325 to 654 s each on 16 vCPUs (AMD EPYC, Intel Xeon)."]}